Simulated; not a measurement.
{"series": "In adatoms at steps of Ni", "what_changes": "the step", "about": "These values are gathered from the members' own records, and the series may have further members that aren't given here. A pair of members is compared in the methods that have both. The methods disagree on it if two put it in opposite orders, each by more than any stated margin, and it's otherwise too close to tell if one is within that margin. Signs are counted likewise. A percentage is null where the mean size is within the margin. Agreement between methods doesn't show that they're right.", "quantities": [{"quantity": "barrier for hopping along the step's foot, in eV", "methods_and_checks": ["Plane-wave PAW in the DFT code. Sites and paths were searched on a learned potential that was corrected to each member's first method, and were converged in every semilocal one, while any hybrid's values are single points. The steps lie only four to six rows apart, and wider terraces weren't tried. That, the slab's thinness and its k-mesh can each move a small value by a large part of itself. A barrier for hopping is the highest saddle on the lowest route that was found from the adatom's lowest site to a copy of it, less that site's energy. Against 5 measured barriers along steps, r²SCAN+rVV10's median error is 35% (0.27 eV), and against 10 measured Ehrlich–Schwoebel barriers it is 0.15 eV (120% of their mean size), with 0.68 eV the worst. PBEsol's are 39% and 136%, and RPBE's 30% and 98%. Always guessing the median measured value would err by 18% and 0.05 eV (44%), so both miss our marks. It was noticed afterwards that one measured descent probably counts from a trap at the step's brink. Counted so, r²SCAN+rVV10's median error falls to 0.10 eV (85%), which still misses. Real steps have kinks, at which descent can be easier."], "members": [{"member": "a B step (with a triangular microfacet) of Ni(111)", "RPBE": 0.182, "r²SCAN+rVV10": 0.236}, {"member": "a close-packed step of Ni(100)", "RPBE": 0.181, "r²SCAN+rVV10": 0.27}, {"member": "an A step (with a square microfacet) of Ni(111)", "RPBE": 0.152, "r²SCAN+rVV10": 0.198}], "agreement": {"margin": 0.02, "r²SCAN+rVV10 against RPBE": {"on_each_member's_sign": {"agree": 3, "disagree": 0}, "on_each_pair's_order": {"agree": 2, "disagree": 0, "too_close_to_tell": 1}, "mean_difference": 0.063, "mean_absolute_difference_as_percent_of_the_mean_size": 36.7, "mean_absolute_difference_in_changes_between_members_as_percent_of_their_mean_size": null}}}, {"quantity": "Ehrlich–Schwoebel barrier, by a hop, in eV", "methods_and_checks": ["Plane-wave PAW in the DFT code. Sites and paths were searched on a learned potential that was corrected to each member's first method, and were converged in every semilocal one, while any hybrid's values are single points. The steps lie only four to six rows apart, and wider terraces weren't tried. That, the slab's thinness and its k-mesh can each move a small value by a large part of itself. An Ehrlich–Schwoebel barrier is the descent's saddle less that of the terrace's hop. Against 5 measured barriers along steps, r²SCAN+rVV10's median error is 35% (0.27 eV), and against 10 measured Ehrlich–Schwoebel barriers it is 0.15 eV (120% of their mean size), with 0.68 eV the worst. PBEsol's are 39% and 136%, and RPBE's 30% and 98%. Always guessing the median measured value would err by 18% and 0.05 eV (44%), so both miss our marks. It was noticed afterwards that one measured descent probably counts from a trap at the step's brink. Counted so, r²SCAN+rVV10's median error falls to 0.10 eV (85%), which still misses. Real steps have kinks, at which descent can be easier."], "members": [{"member": "a B step (with a triangular microfacet) of Ni(111)", "RPBE": 0.284, "r²SCAN+rVV10": 0.303}, {"member": "a close-packed step of Ni(100)", "RPBE": 0.215, "r²SCAN+rVV10": 0.452}, {"member": "an A step (with a square microfacet) of Ni(111)", "RPBE": 0.218, "r²SCAN+rVV10": 0.305}], "agreement": {"margin": 0.02, "r²SCAN+rVV10 against RPBE": {"on_each_member's_sign": {"agree": 3, "disagree": 0}, "on_each_pair's_order": {"agree": 0, "disagree": 1, "too_close_to_tell": 2}, "mean_difference": 0.114, "mean_absolute_difference_as_percent_of_the_mean_size": 47.8, "mean_absolute_difference_in_changes_between_members_as_percent_of_their_mean_size": 315.9}}}, {"quantity": "Ehrlich–Schwoebel barrier, by exchange, in eV", "methods_and_checks": ["Plane-wave PAW in the DFT code. Sites and paths were searched on a learned potential that was corrected to each member's first method, and were converged in every semilocal one, while any hybrid's values are single points. The steps lie only four to six rows apart, and wider terraces weren't tried. That, the slab's thinness and its k-mesh can each move a small value by a large part of itself. An Ehrlich–Schwoebel barrier is the descent's saddle less that of the terrace's hop. Against 5 measured barriers along steps, r²SCAN+rVV10's median error is 35% (0.27 eV), and against 10 measured Ehrlich–Schwoebel barriers it is 0.15 eV (120% of their mean size), with 0.68 eV the worst. PBEsol's are 39% and 136%, and RPBE's 30% and 98%. Always guessing the median measured value would err by 18% and 0.05 eV (44%), so both miss our marks. It was noticed afterwards that one measured descent probably counts from a trap at the step's brink. Counted so, r²SCAN+rVV10's median error falls to 0.10 eV (85%), which still misses. Real steps have kinks, at which descent can be easier."], "members": [{"member": "a B step (with a triangular microfacet) of Ni(111)", "RPBE": 0.482, "r²SCAN+rVV10": 0.451}, {"member": "a close-packed step of Ni(100)", "RPBE": 0.739, "r²SCAN+rVV10": 0.827}, {"member": "an A step (with a square microfacet) of Ni(111)", "RPBE": 0.697, "r²SCAN+rVV10": 0.748}], "agreement": {"margin": 0.02, "r²SCAN+rVV10 against RPBE": {"on_each_member's_sign": {"agree": 3, "disagree": 0}, "on_each_pair's_order": {"agree": 3, "disagree": 0}, "mean_difference": 0.036, "mean_absolute_difference_as_percent_of_the_mean_size": 8.9, "mean_absolute_difference_in_changes_between_members_as_percent_of_their_mean_size": 46.3}}}, {"quantity": "energy at the step's foot, from the terrace, in eV", "methods_and_checks": ["Plane-wave PAW in the DFT code. Sites and paths were searched on a learned potential that was corrected to each member's first method, and were converged in every semilocal one, while any hybrid's values are single points. The steps lie only four to six rows apart, and wider terraces weren't tried. That, the slab's thinness and its k-mesh can each move a small value by a large part of itself. It is negative where the step's foot binds the adatom more strongly than the terrace does. It wasn't checked against measurements."], "members": [{"member": "a B step (with a triangular microfacet) of Ni(111)", "RPBE": -0.39, "r²SCAN+rVV10": -0.708}, {"member": "a close-packed step of Ni(100)", "RPBE": -0.308, "r²SCAN+rVV10": -0.37}, {"member": "an A step (with a square microfacet) of Ni(111)", "RPBE": -0.478, "r²SCAN+rVV10": -0.705}], "agreement": {"margin": 0.02, "r²SCAN+rVV10 against RPBE": {"on_each_member's_sign": {"agree": 3, "disagree": 0}, "on_each_pair's_order": {"agree": 2, "disagree": 0, "too_close_to_tell": 1}, "mean_difference": -0.202, "mean_absolute_difference_as_percent_of_the_mean_size": 51.6, "mean_absolute_difference_in_changes_between_members_as_percent_of_their_mean_size": 150.6}}}, {"quantity": "adsorption energy at the step's foot, in eV", "methods_and_checks": ["Plane-wave PAW in the DFT code. Sites and paths were searched on a learned potential that was corrected to each member's first method, and were converged in every semilocal one, while any hybrid's values are single points. The steps lie only four to six rows apart, and wider terraces weren't tried. That, the slab's thinness and its k-mesh can each move a small value by a large part of itself. An adsorption energy is from the clean slab and the free atom, and is negative where the atom binds. Against 26 measured adsorption energies of metal atoms, nearly all on metals, r²SCAN+rVV10's median error is 26% (0.53 eV; always guessing the measured median gives 15%), and it binds too strongly in 21. That misses our mark of 10%."], "members": [{"member": "a B step (with a triangular microfacet) of Ni(111)", "RPBE": -3.034, "r²SCAN+rVV10": -3.943}, {"member": "a close-packed step of Ni(100)", "RPBE": -3.15, "r²SCAN+rVV10": -4.088}, {"member": "an A step (with a square microfacet) of Ni(111)", "RPBE": -3.137, "r²SCAN+rVV10": -4.029}], "agreement": {"margin": 0.02, "r²SCAN+rVV10 against RPBE": {"on_each_member's_sign": {"agree": 3, "disagree": 0}, "on_each_pair's_order": {"agree": 2, "disagree": 0, "too_close_to_tell": 1}, "mean_difference": -0.913, "mean_absolute_difference_as_percent_of_the_mean_size": 29.4, "mean_absolute_difference_in_changes_between_members_as_percent_of_their_mean_size": 39.7}}}]}